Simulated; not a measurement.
{"formula": "Cs2HgZrSe4", "space_group": "Fddd", "property": "Bader charges", "method": {"name": "r²SCAN+rVV10, with Bader's analysis of the density", "program": "our DFT code", "known_error": "In our tests on over 100 crystals, our DFT code's and VASP's mean charges of an element differed by 0.01 e in the median, and by about 0.3 e at most, in perchlorates, where our DFT code's match a calculation with all the electrons."}, "notes": ["A Bader charge is not an oxidation state: in a salt it's usually smaller, and in an alloy it also counts how the atoms share the space.", "Our own script averages the atoms' charges, and gives any maximum of the density on a bond between two like atoms of a non-metal or metalloid to those atoms.", "The values leave out spin–orbit coupling.", "The remaining notes are on the crystal's structure and ground state.", "The gap in r²SCAN+rVV10 is typically 20 to 30% too narrow, by our tests."], "values": {"mean_charges_e": {"Cs": 0.81, "Hg": 0.25, "Zr": 1.87, "Se": -0.94}, "mean_basin_volumes_Å3": {"Cs": 40.5, "Hg": 26.6, "Zr": 15.5, "Se": 41.7}}, "structure": {"origin_choice": 2, "cell": {"a": 6.289, "b": 14.497, "c": 25.484}, "sites": [["Cs", "16g", 0.125, 0.125, 0.4448], ["Hg", "8a", 0.125, 0.125, 0.125], ["Zr", "8b", 0.125, 0.125, 0.625], ["Se", "32h", 0.1068, 0.2722, 0.9319]], "relaxed_in": "r²SCAN+rVV10", "starting_structure": "a calculated one from the Alexandria database"}, "ground_state": {"method": "r²SCAN+rVV10", "program": "our DFT code", "energy_above_hull_meV_per_atom": 37, "magnetic_order": "none"}, "run_times": {"this_property": ["Our DFT code, r²SCAN+rVV10 single point with Bader charges (16 atoms, 80 k-points): 32 s on 16 vCPUs (Intel Xeon)."]}}